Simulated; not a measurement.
{"material": "Pm-3m ScPt(110) on Pm-3m ZrIr₃(110)", "family": "joints between two conductors", "design": {"substrate": "ZrIr3", "film": "ScPt", "fit": 1}, "method": "One abrupt interface between two stoichiometric slabs in vacuum, at 0 K, with the film strained to the substrate. Indices are on the axes of each space group's standard setting. Each crystal was relaxed beforehand in r²SCAN+rVV10 in VASP. The learned potential PET-MAD ranked its faces and endings, and with D3 chose the arrangement, and but for magnetic metals and some other magnets set the film's thinning and inner displacements and each slab's far face, which DFT holds as they are. r²SCAN+rVV10 in our DFT code (PAW, 480 eV, dipole correction) relaxed up to 6 Å on each side of the interface, and the same atoms of each slab alone, for up to three pairs of endings. The values are those of the pair with the highest work of separation less the cost of its two cuts, which is the potential's less what the bare slabs gain in DFT.", "check_against_measurements": {"summary": "The works were compared with published values for 30 pairs. The 6 pairs of solid elements, whose values rest on estimated surface energies, were 0.27 J/m² off (root mean square), but the 24 of a metal on a carbide, nitride or boride, mostly measured as liquid drops and then raised by 28% (the median by which the solid metals' calculated surface energies exceed their liquids' measured surface tensions), were 1.3 J/m² too high on average, and their differences hardly beat predicting none (1.15 against 1.26 J/m²). The work functions of 41 faces, nearly all of elements, were 0.31 eV off, and 0.11 eV too low on average. Works between other compounds, and the distance, are unchecked. About a fifth of the library was added after this comparison: most of its magnets, ordered alloys and semimetals, every crystal of over 24 atoms, and those with Pr, Nd or a noble gas.", "properties": {"work of separation": {"bar": "missed, with an error in a change of 1.18 J/m², against a bar of 0.45 and 1.44 for predicting no change", "least_change_taken_as_resolved": "1.45 J/m²"}, "contact potential": {"bar": "missed, with an error in a change of 0.41 eV, against a bar of 0.30 and 0.82 for predicting no change", "least_change_taken_as_resolved": "0.45 eV"}}}, "warnings": ["Nothing tests how far the two crystals would react in time, or whether this interface could be grown. Other faces, endings or oxygen contents can give very different values."], "substrate": {"formula": "ZrIr3", "space_group": "Pm-3m", "lattice_lengths_A": [3.943, 3.943, 3.943], "face": "(110)", "cells_in_the_ending": 1, "outer_planes_before_relaxing": "Ir₂, ZrIr at 1.4 Å, Ir₂ at 2.8 Å", "on_the_relaxed_bare_face": "each element's outermost atom lies at a depth of 0.0 Å for Ir and 1.2 Å for Zr", "bare_work_function_eV": 4.75}, "film": {"formula": "ScPt", "space_group": "Pm-3m", "lattice_lengths_A": [3.282, 3.282, 3.282], "face": "(110)", "cells_in_the_ending": 1, "outer_planes_before_relaxing": "ScPt, ScPt at 2.3 Å", "on_the_relaxed_bare_face": "each element's outermost atom lies at a depth of 0.0 Å for Sc and 0.3 Å for Pt", "note": "The lattice lengths are the unstrained crystal's, and the bare levels the strained film's.", "bare_work_function_eV": 3.75}, "fit": "3 cells of ScPt(110) on 2 of ZrIr₃(110), with [1-11] along [1-10], in 44.0 Å² and 70 atoms; the film is strained by −1.9% and −1.9% in the plane and +2.0% along its normal", "values": {"work_of_separation_J_per_m2": 4.32, "shortest_distance_across_A": 2.52, "contact_potential_eV": -1.0}, "standard_errors": {}, "definitions": {"work_of_separation_J_per_m2": "The energy to part the interface into two relaxed slabs, with the film still strained.", "shortest_distance_across_A": "The shortest distance between an atom of the substrate and one of the film.", "contact_potential_eV": "The film's work function less the substrate's, on the bare faces that join."}, "search": ["the learned potential PET-MAD, with D3's dispersion, relaxed 32 placings of 2 pairs of endings, and has a work of separation of 4.63 J/m² for this one", "ZrIr₃ ends, before relaxing and in one cell of its face, in Ir₂, ZrIr at 1.4 Å, Ir₂ at 2.8 Å", "ScPt ends, before relaxing and in one cell of its face, in ScPt, ScPt at 2.3 Å"], "other_endings": ["in the same DFT with ZrIr₃ ending in ZrIr, Ir₂ at 1.4 Å, ZrIr at 2.8 Å, which ranks 1.27 J/m² behind: contact potential −0.18 eV and work of separation 3.05 J/m², with a bare work function of 3.93 eV for ZrIr₃ and Sc–Ir nearest across (its joined cell's furthest atom, of Sc, moved 0.84 Å)"], "bonding": "shortest distance across 2.52 Å (Sc–Ir, the film's atom first); contacts within 1.17 times their covalent radii and 0.7 Å of both atoms' shortest: Sc–Ir 27.3 per nm² at 2.52–3.19 Å, Pt–Ir 13.6 per nm² at 2.63–2.98 Å", "structure": {"cell_A": [[0.0, 5.576, 0.0], [-7.885, 0.0, 0.0], [0.0, 0.0, 38.4]], "symbols": "Zr Ir Ir Ir Zr Ir Ir Ir Zr Ir Ir Ir Zr Ir Ir Ir Zr Ir Ir Ir Zr Ir Ir Ir Zr Ir Ir Ir Zr Ir Ir Ir Zr Ir Ir Ir Zr Ir Ir Ir Sc Pt Sc Pt Sc Pt Sc Pt Sc Pt Sc Pt Sc Pt Sc Pt Sc Pt Sc Pt Sc Pt Sc Pt Sc Pt Sc Pt Sc Pt", "substrate_atoms": 40, "positions_from_the_learned_potential_A": [[-3.94, 2.79, 7.29], [-3.94, 5.57, 7.37], [-1.97, 4.17, 8.56], [-1.97, 1.39, 8.56], [-3.94, 5.58, 10.03], [-3.94, 2.79, 9.97], [-1.97, 1.4, 11.4], [-1.97, 4.17, 11.4], [-3.94, 2.79, 12.79], [-3.94, 0.0, 12.79], [-1.97, 4.18, 14.19], [-1.97, 1.39, 14.19], [-3.95, 5.57, 15.58], [-3.94, 2.79, 15.59], [-1.98, 1.4, 16.96], [-1.97, 4.18, 16.96], [-3.88, 2.81, 18.4], [-3.96, 5.57, 18.39], [-1.96, 4.27, 19.73], [-1.98, 1.31, 19.73], [-7.88, 2.79, 7.29], [-7.88, 5.57, 7.37], [-5.91, 4.17, 8.56], [-5.91, 1.39, 8.56], [-0.0, 5.58, 10.03], [-7.88, 2.79, 9.97], [-5.91, 1.4, 11.4], [-5.91, 4.17, 11.4], [0.0, 2.79, 12.79], [0.0, 0.0, 12.79], [-5.91, 4.18, 14.19], [-5.91, 1.39, 14.19], [-7.88, 0.0, 15.58], [-7.88, 2.79, 15.59], [-5.91, 1.4, 16.97], [-5.92, 4.17, 16.97], [-0.07, 2.77, 18.4], [-7.87, 0.01, 18.39], [-5.96, 4.14, 19.68], [-5.87, 1.44, 19.68], [-7.24, 0.94, 31.11], [-7.24, 3.72, 30.82], [-5.92, 2.79, 28.69], [-0.67, 1.87, 28.75], [-7.23, 0.94, 26.37], [-7.23, 3.73, 26.37], [-5.92, 2.8, 23.92], [-0.59, 1.68, 24.07], [-7.53, 0.26, 21.2], [-7.29, 3.07, 21.69], [-1.98, 2.79, 31.11], [-1.98, 0.0, 30.82], [-0.66, 4.65, 28.69], [-3.3, 3.73, 28.75], [-1.97, 2.8, 26.37], [-1.97, 0.01, 26.37], [-0.59, 4.51, 24.09], [-3.36, 3.9, 24.07], [-1.98, 2.79, 21.87], [-1.98, 5.57, 22.17], [-4.61, 4.65, 31.11], [-4.61, 1.86, 30.82], [-3.29, 0.94, 28.69], [-5.92, 0.01, 28.75], [-4.6, 4.66, 26.37], [-4.6, 1.87, 26.37], [-3.37, 1.08, 24.09], [-5.92, 0.01, 24.13], [-4.32, 5.32, 21.2], [-4.56, 2.51, 21.7]], "relaxed_positions_A": [[-3.94, 2.79, 7.29], [-3.94, 5.57, 7.37], [-1.97, 4.17, 8.56], [-1.97, 1.39, 8.56], [-3.94, 5.58, 10.03], [-3.94, 2.79, 9.97], [-1.97, 1.4, 11.4], [-1.97, 4.17, 11.4], [-3.94, 2.79, 12.79], [-3.94, 0.0, 12.79], [-1.97, 4.18, 14.19], [-1.97, 1.39, 14.19], [-3.95, 5.57, 15.58], [-3.94, 2.78, 15.58], [-1.98, 1.4, 16.96], [-1.97, 4.18, 16.96], [-3.9, 2.8, 18.37], [-3.96, 5.55, 18.4], [-1.94, 4.27, 19.71], [-2.0, 1.31, 19.71], [-7.88, 2.79, 7.29], [-7.88, 5.57, 7.37], [-5.91, 4.17, 8.56], [-5.91, 1.39, 8.56], [-0.0, 5.58, 10.03], [-7.88, 2.79, 9.97], [-5.91, 1.4, 11.4], [-5.91, 4.17, 11.4], [0.0, 2.79, 12.79], [0.0, 0.0, 12.79], [-5.91, 4.18, 14.19], [-5.91, 1.39, 14.19], [-7.88, 0.0, 15.58], [-7.89, 2.79, 15.58], [-5.92, 1.39, 16.96], [-5.91, 4.18, 16.96], [-0.04, 2.77, 18.37], [-7.87, 0.02, 18.4], [-5.98, 4.14, 19.69], [-5.85, 1.44, 19.7], [-7.25, 0.93, 31.16], [-7.25, 3.71, 30.87], [-5.93, 2.78, 28.74], [-0.68, 1.86, 28.8], [-7.24, 0.93, 26.42], [-7.24, 3.72, 26.42], [-5.92, 2.8, 23.96], [-0.62, 1.72, 24.11], [-7.52, 0.28, 21.2], [-7.28, 3.09, 21.72], [-1.99, 2.78, 31.16], [-1.99, -0.01, 30.87], [-0.67, 4.64, 28.74], [-3.3, 3.72, 28.8], [-1.98, 2.79, 26.42], [-1.98, 0.0, 26.42], [-0.59, 4.53, 24.11], [-3.34, 3.87, 24.11], [-1.98, 2.79, 21.85], [-1.98, 5.58, 22.16], [-4.62, 4.64, 31.16], [-4.62, 1.85, 30.87], [-3.3, 0.93, 28.74], [-5.93, -0.0, 28.8], [-4.61, 4.65, 26.42], [-4.61, 1.86, 26.42], [-3.37, 1.05, 24.11], [-5.92, 0.01, 24.2], [-4.32, 5.29, 21.21], [-4.56, 2.48, 21.73]], "largest_force_eV_per_A": 0.017}, "run_times": ["structure search with the learned potential PET-MAD and D3 (70 atoms): 154 s on 16 vCPUs (AMD EPYC).", "r²SCAN+rVV10 relaxation of a slab in our DFT code, 5 runs (30 to 70 atoms): 31 to 238 s each on 16 vCPUs (Intel Xeon).", "r²SCAN+rVV10 single point of a slab in our DFT code, 5 runs (30 to 70 atoms): 41 to 301 s each on 16 vCPUs (Intel Xeon)."]}